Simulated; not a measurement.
{"material": "amorphous In₄₇Ga₃₇Zn₁₆ oxide", "family": "amorphous oxide semiconductors", "design": {"base": "In", "second": "Zn", "second_percent": 16, "third": "Ga", "third_percent": 37, "fourth": null, "fourth_percent": 0}, "nominal_atomic_percent": {"Ga": 15.29, "In": 19.42, "O": 58.68, "Zn": 6.61}, "method": "The learned potential PET-MAD-S 1.6 cooled 6 melts of about 98 atoms (starting temperature 3300 to 3600 K) at 73 to 78 K/ps, with its pressure corrected to DFT's, to 45% of their starting temperature, and then to 300 K in a few ps. r²SCAN+rVV10 then relaxed each glass's atoms and volume at 0 K. Springs kept the hot anions from pairing. So fast a quench leaves more disorder than a real glass has, and the composition may really crystallise or unmix. VASP then calculated the cells in r²SCAN+rVV10 at one k-point, without spin. A cell counts as relaxed if no force is over 0.15 eV/Å. A learned potential proposes how the ions follow a strain or a field, and directions in which it slides are pinned. That can leave one cell's modulus a fifth too high. The moduli are Voigt's averages, an upper bound. Neighbours are counted within 1.32 times the cation's usual distance to its three nearest anions, and their means are over the cations. The mean bond length averages each kind of bond's median. The formation energy is from the elements' crystals and molecules, whose runs had their own cutoff and k-meshes, with no correction. The electrons' responses are plain r²SCAN's. ε∞ is from our DFT code, by perturbation theory on a 3×3×3 mesh, with the cells as VASP had relaxed them. The ions' part of κ is VASP's, with Born charges from a finite field at one k-point. The spectrum is VASP's, of independent electrons on a 3×3×3 mesh, with the empty bands raised by HSE06's shift. Tauc's line is fitted where α is 30,000 to 200,000 per cm, and no gap is given where it ends well below the cells' lowest transitions. The index is at 633 nm, from our DFT code's ε∞, with that spectrum's dispersion.", "check_against_measurements": {"summary": "Against measurements on dense films and bulk glasses of oxides and oxynitrides, this method's mean error, and its root-mean-square error in a change, were: density 1% low and 5% (45 cases); Young's modulus 18% low and 21% (29 cases); index 1% high and 3% (34 cases); dielectric constant κ 3% low and 37% (76 cases); Tauc gap 13% low and 23% (31 cases, and 1 with no value). Over amorphous materials of all sorts, they were 1% high and 2% for 50 bond lengths, and 1% high and 13% for 53 coordination numbers. No formation energy or thermal conductivity was compared. Those cases had ε∞ from VASP's finite field at one k-point, so the index and κ with our DFT code's ε∞ haven't been compared with measurements.", "properties": {"density": {"bar": "met", "least_change_taken_as_resolved": "12%"}, "Young's modulus": {"bar": "missed, with an error in a change of 21% (23% among films), against a bar of 11% and 64% for predicting no change", "least_change_taken_as_resolved": "26%"}, "refractive index": {"bar": "missed, with an error in a change of 4.1% among films, against a bar of 3.5% and 19% for predicting no change", "least_change_taken_as_resolved": "7%"}, "dielectric constant κ": {"bar": "missed, with an error in a change of 37% (45% among films), against a bar of 15% and 90% for predicting no change", "least_change_taken_as_resolved": "57%"}, "mean bond length": {"bar": "missed, with an error in a change of 2.7% among films, against a bar of 2% and 22% for predicting no change", "least_change_taken_as_resolved": "4%"}, "mean coordination number": {"bar": "missed, with an error in a change of 13% (15% among films), against a bar of 10% and 69% for predicting no change", "least_change_taken_as_resolved": "17%"}}}, "density_g_per_cm3": {"mean": 6.103, "standard_error": 0.042, "cells": 6}, "youngs_modulus_gpa": {"mean": 100.92, "standard_error": 4.242, "cells": 6}, "refractive_index": {"mean": 2.092, "standard_error": 0.01, "cells": 4}, "static_dielectric_constant": {"mean": 14.149, "standard_error": 0.267, "cells": 4}, "mean_coordination": {"mean": 4.992, "standard_error": 0.025, "cells": 6}, "mean_bond_length_angstrom": {"mean": 2.047, "standard_error": 0.002, "cells": 6}, "formation_energy_ev_per_atom": {"mean": -1.823, "standard_error": 0.005, "cells": 6}, "reuss_lower_bound_on_youngs_modulus_gpa": 90.712, "neighbours": {"Ga": {"O": {"number": 4.522, "median_distance_angstrom": 1.893}}, "In": {"O": {"number": 5.596, "median_distance_angstrom": 2.158}}, "O": {"Ga": {"number": 1.18, "median_distance_angstrom": 1.893}, "In": {"number": 1.849, "median_distance_angstrom": 2.158}, "Zn": {"number": 0.487, "median_distance_angstrom": 2.0}}, "Zn": {"O": {"number": 4.308, "median_distance_angstrom": 2.0}}}, "notes_on_the_results": {"remarks": ["HSE06's highest filled and lowest empty levels at Γ, which may be a defect's, lie 2.30, 2.42, 2.23, 2.57 eV apart in the cells. It puts the six levels on each side of the gap 1.16 eV further apart, on average, than r²SCAN does.", "No Tauc gap is given, since the fitted line ends below the cells' lowest transitions.", "The cells' own indices are 2.109, 2.069, 2.109, 2.079, and those cells' mean density is 6.122 g/cm³."]}, "run_times": ["r²SCAN response to a field in our DFT code, 4 runs (97 to 99 atoms): 26 to 32 s each on one H100."]}